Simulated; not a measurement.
{"formula": "YPtCrO6", "space_group": "P-31c", "property": "magnetic ground state among collinear orders", "method": {"name": "r²SCAN", "program": "dft", "known_error": "On oxides and halides that come out as metals without a U in our tests, it told rightly whether a magnet has a net moment or is an antiferromagnet in 25 of 44, and gave moments to 32 of 38 that have no magnetic order. Its competing phases and elements may have used one too. Put on one zero, their energies agreed within 0.13 meV per atom in nine of ten, but about one magnetic run in fifty ended in another state."}, "notes": ["The moments are spins alone, and a site's is that within a sphere whose radius is about 0.4 of its atom's shortest bond.", "The values with spin–orbit coupling rest on a further run, with no atom moved and the spins started along c. All the others leave it out.", "The polarisation is averaged over about 0.1 eV.", "Without a U, r²SCAN can turn an insulating oxide or halide with moments into a metal.", "r²SCAN can give a metal moments that are too large, or that the real one lacks, and can choose the wrong order."], "caution": "Some of these results are doubtful; see the notes after them.", "values": {"magnetic_order": "ferromagnetic", "kind_of_order_is_decided_in_this_method": true, "net_moment_μB_per_formula_unit": 1.0, "magnetisation_T": 0.11, "site_moments_μB": {"Pt": -0.15, "Cr": 1.4, "O": [-0.06, -0.09]}, "spin_polarisation_at_fermi_level_percent": 100, "whole_band_gap_of_the_insulating_spin_eV": 1.99, "with_spin_orbit": {"sizes_of_spin_moments_μB": {"Cr": 1.43}, "net_spin_moment_μB_per_formula_unit": 1.07}, "without_it_on_the_same_k_points": {"sizes_of_spin_moments_μB": {"Cr": 1.4}, "net_spin_moment_μB_per_formula_unit": 1.0}, "list_of_orders": [{"order": "parallel spins", "energy_meV_per_magnetic_atom": 0}, {"order": "spins opposed in none of the Cr–Cr pairs at 5.06 Å, none at 5.08 Å, all at 5.62 Å and all at 5.65 Å", "energy_meV_per_magnetic_atom": 15.6}, {"order": "spins opposed in none of the Cr–Cr pairs at 5.06 Å, all at 5.08 Å, half at 5.62 Å and all at 5.65 Å", "energy_meV_per_magnetic_atom": 18.7}, {"order": "spins opposed in none of the Cr–Cr pairs at 5.06 Å, all at 5.08 Å, half at 5.62 Å and none at 5.65 Å", "energy_meV_per_magnetic_atom": 21}, {"order": "spins opposed in all of the Cr–Cr pairs at 5.06 Å, half at 5.08 Å, 3/4 at 5.62 Å and none at 5.65 Å", "energy_meV_per_magnetic_atom": 28}]}, "structure": {"cell": {"a": 5.076, "c": 9.611}, "sites": [["Y", "2b", 0, 0, 0], ["Pt", "2c", "1/3", "2/3", 0.25], ["Cr", "2d", "2/3", "1/3", 0.25], ["O", "12i", 0.015, 0.3718, 0.6405]], "relaxed_in": "r²SCAN", "starting_structure": "a calculated one from the Open Quantum Materials Database"}, "ground_state": {"method": "r²SCAN", "program": "dft", "energy_above_hull_meV_per_atom": 146}, "notes_on_the_results": {"notes": ["By their coarse meshes of k-points, the list's energies can be several meV off.", "This is the lowest state found from 27 collinear starts. The list's distances and energies, per Cr, are from rougher runs with fewer k-points, on one structure close to the final one. With the two compared states relaxed and with the full k-points, the best other state (spins opposed in none of the pairs at 5.06 Å, none at 5.08 Å, half at 5.62 Å and half at 5.65 Å) lies 8.6 meV per Cr higher.", "A distortion to a lower symmetry strains the crystal by up to 0.5% and shifts atoms by up to 0.02 Å, which is averaged out in the structure that is given. Before that averaging, Cr has 6 O (2 at 1.86, 2 at 1.87 and 2 at 1.91 Å).", "It is a half-metal, with its gap in the minority spin."]}}